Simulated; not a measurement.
{"layers_of": "NH3", "formula": "H3N", "series": "Only the coverage changes.", "face": "Rh(211)", "about": "Part of a network of reactions for the thermal atomic layer deposition of Rh on itself. The slab was cut from the crystal at rev-vdW-DF2's lattice (a = 3.811 Å), and is 8.4 Å thick, with its lowest 50% of atoms held. It has (111) terraces three atoms wide, between (100) steps. In rev-vdW-DF2's tests of this slab with Cl, CO and an adatom, a finer k-mesh than the energies' moved an energy of adsorption by up to 0.02 eV (1.3%), a wider cell (where the site was the same) by 0.006 eV (0.4%), and more held layers by 0.03 eV (1.7%), where the percentages are of those energies' mean size. The clean slab has no moment in rev-vdW-DF2, but r²SCAN+rVV10 has a magnetic state that is 2 meV an atom lower, which isn't used.", "method": "Plane-wave PAW DFT in our DFT code. rev-vdW-DF2 made the structures and vibrations, from starts that learned potentials proposed, and r²SCAN+rVV10, optB88-vdW and RPBE are single points on those structures. optB88-vdW is close kin to rev-vdW-DF2, so their agreement shows little. RPBE has no dispersion, so it binds large fragments too weakly, to the slab and to each other. A star marks what is adsorbed. Energies are electronic, with no zero-point energy unless they say so. PET-MAD ran with D3 dispersion. The slab is Rh72, with its lowest 36 atoms held, in a cell of 1.07 nm² by 25 Å, with a dipole correction. Its k-mesh is 2×2 shifted for structures and 3×3 for energies, which are extrapolated from a Gaussian smearing of 0.2 eV. Each energy had a search for lower electronic states. rev-vdW-DF2's also tested for a magnet, and the other methods have spin only where it found one. Each layer is the lowest that was found with every copy whole and touching the slab, and with no atom of the slab over about 1.8 Å from its site. It has to repeat with the cell, so an order that doesn't fit is missed. Copies may not come within bonding distance, of about 1.25 single bonds, except by metal, Si or B atoms, or as bare P. Nothing here tests a layer against breaking up, or against a compound of the film.", "known_errors": ["Against 9 binding energies of H, O and small molecules on Ru, Rh and Ir, derived from measurements, the mean absolute error was 0.33 eV (29% of the mean size) in rev-vdW-DF2, 0.49 (43%) in r²SCAN+rVV10, 0.33 (29%) in optB88-vdW and 0.29 (25%) in RPBE. In rev-vdW-DF2, all of them were too strong. RPBE's error is mostly that of NH₃ and two alkanes, which it binds too weakly or not at all. In rev-vdW-DF2, 7 differences between them of over 0.2 eV (0.61 on average) were 25% off, and 100% had the right sign. So rev-vdW-DF2 missed our pass mark (0.2 eV and 25%, with differences under 50% off and 85% right in sign). Trends between faces are barely tested. No measured case had a halogen, a precursor or a large ligand, or was on Mo or a compound.", "Against the 7 densest layers seen in vacuum on Ru and Rh, the mean absolute error was 0.10 of a layer (17% of the mean size) in rev-vdW-DF2, 0.14 (23%) in r²SCAN+rVV10, 0.10 (17%) in optB88-vdW and 0.08 (14%) in RPBE. Ours end where one more molecule binds by under 30 kT, partly at assumed temperatures, and Cl's and Br's were 56% and 31% too dense in rev-vdW-DF2, though slow sticking may limit the measured ones. Against 2 measured falls of binding with coverage on Ru, the mean absolute error was 0.18 eV (41% of the mean size) in rev-vdW-DF2, 0.15 (34%) in r²SCAN+rVV10, 0.18 (40%) in optB88-vdW and 0.07 (16%) in RPBE. So rev-vdW-DF2 met our pass mark (20% in the layers, and 0.2 eV and 50% in the falls). No measured case was of a large ligand, or on Mo or a compound.", "For 42 random fragments and faces, a search twice as long from another seed differed by 0.010 eV a copy on average over 216 counts (4% of their mean change with coverage), and 0.24 at worst, where no atom of the slab had moved by over 0.8 Å. Where one had, it was 0.037 eV a copy on average over 69 counts (11% of their mean change with coverage), and 0.23 at worst.", "In 54 random cases with no spin in the narrower cells, VASP's r²SCAN+rVV10 gave the changes in a copy's mean energy with coverage within 0.011 eV of this program's on average (2.4% of their mean size), and 0.05 eV at worst."], "search": "At each count the learned potential PET-MAD began 80 to 96 relaxations, of ordered and random arrangements and of changes to the lowest. Another learned potential also ranked the lowest, with short anneals. DFT relaxed up to 5 of each count, and a lower one may exist.", "reaction": "NH3(g) → NH3*", "how_to_read": "A further copy's energy is the mean for those added since the row before. Structures have z from the clean slab's highest atom, and leave out H. Distances between copies leave out H. Only the last listed copy vibrates, with everything else still, and it needn't be a typical one.", "clean_face_in_rev-vdW-DF2": {"sides_Å": [[10.44, 0.0], [-2.09, 10.23]], "repeats_of_its_smallest_cell": 6, "work_function_eV": 5.15, "highest_atoms_Å": "Rh 5.91 0.85 -2.24; Rh 5.91 9.37 -2.24; Rh 3.82 2.55 -2.24; Rh 8.00 7.67 -2.24; Rh -0.35 5.96 -2.24; Rh 1.74 4.26 -2.24; Rh 0.00 8.52 -1.37; Rh 2.08 6.82 -1.37; Rh 0.00 0.00 -1.37; Rh 4.17 5.11 -1.37; Rh 6.26 3.41 -1.37; Rh 8.35 1.70 -1.37; Rh 2.43 9.36 -0.72; Rh 4.51 7.66 -0.72; Rh 2.43 0.84 -0.72; Rh 6.60 5.95 -0.72; Rh 8.69 4.25 -0.72; Rh 0.34 2.55 -0.72; Rh 4.83 1.66 0.00; Rh 6.92 -0.05 0.00; Rh 2.75 3.36 0.00; Rh 6.92 8.48 0.00; Rh -1.43 6.77 0.00; Rh 0.66 5.07 0.00"}, "layers": [{"copies": 1, "per_nm²": 0.9, "each_further_copy_eV": {"rev-vdW-DF2": -1.21, "r²SCAN+rVV10": -1.32, "optB88-vdW": -1.2, "RPBE": -0.71, "range": "0.61 eV, 55% of their mean size (0.12 eV without RPBE)", "signs": "agree"}, "in_rev-vdW-DF2": {"copies_by_their_bonds": {"N to 1 Rh": 1}, "bonds_to_the_slab_Å": {"N–Rh": "2.14"}, "mean_bader_charge_e": 0.18, "work_function_eV": 4.29, "largest_move_of_a_slab_atom_Å": 0.08, "the_last_copy's_wavenumbers_cm-1": "41 57 85 345 585 590 1140 1574 1583 3324 3424 3455", "structure_Å": "N 3.46 4.25 1.90"}}, {"copies": 4, "per_nm²": 3.7, "each_further_copy_eV": {"rev-vdW-DF2": -0.96, "r²SCAN+rVV10": -1.07, "optB88-vdW": -0.95, "RPBE": -0.38, "range": "0.69 eV, 82% of their mean size (0.12 eV without RPBE)", "signs": "agree"}, "mean_of_all_copies_eV": {"rev-vdW-DF2": -1.02, "r²SCAN+rVV10": -1.14, "optB88-vdW": -1.02, "RPBE": -0.46}, "in_rev-vdW-DF2": {"copies_by_their_bonds": {"N to 1 Rh": 4}, "bonds_to_the_slab_Å": {"N–Rh": "2.15"}, "to_the_nearest_other_copy_Å": "4.67", "mean_bader_charge_e": 0.11, "work_function_eV": 2.96, "largest_move_of_a_slab_atom_Å": 0.11, "the_last_copy's_wavenumbers_cm-1": "76 87 94 332 551 582 1080 1553 1569 3233 3385 3452", "structure_Å": "N 1.91 8.73 1.38; N 8.17 3.62 1.38; N 7.76 9.50 1.81; N 3.59 4.39 1.81"}}, {"copies": 6, "per_nm²": 5.6, "each_further_copy_eV": {"rev-vdW-DF2": -0.52, "r²SCAN+rVV10": -0.63, "optB88-vdW": -0.52, "RPBE": -0.02, "range": "0.61 eV, 144% of their mean size (0.11 eV without RPBE)", "signs": "too near zero to tell"}, "mean_of_all_copies_eV": {"rev-vdW-DF2": -0.85, "r²SCAN+rVV10": -0.97, "optB88-vdW": -0.85, "RPBE": -0.32}, "in_rev-vdW-DF2": {"copies_by_their_bonds": {"N to 1 Rh": 6}, "bonds_to_the_slab_Å": {"N–Rh": "2.19"}, "to_the_nearest_other_copy_Å": "3.49", "mean_bader_charge_e": 0.05, "work_function_eV": 2.14, "largest_move_of_a_slab_atom_Å": 0.08, "the_last_copy's_wavenumbers_cm-1": "82 99 139 300 506 522 1027 1558 1568 3266 3384 3412", "structure_Å": "N 5.84 2.89 1.62; N 7.93 9.70 1.62; N -1.79 6.33 2.15; N 1.67 6.30 1.62; N 2.39 2.93 2.15; N 6.57 -0.48 2.15"}}, {"copies": 8, "per_nm²": 7.5, "each_further_copy_eV": {"rev-vdW-DF2": -0.26, "r²SCAN+rVV10": -0.36, "optB88-vdW": -0.27, "RPBE": 0.46, "range": "0.82 eV, 243% of their mean size (0.10 eV without RPBE)", "signs": "differ, but only by RPBE's"}, "mean_of_all_copies_eV": {"rev-vdW-DF2": -0.7, "r²SCAN+rVV10": -0.81, "optB88-vdW": -0.71, "RPBE": -0.12}, "in_rev-vdW-DF2": {"copies_by_their_bonds": {"N to 1 Rh": 8}, "bonds_to_the_slab_Å": {"N–Rh": "2.19 to 2.23"}, "to_the_nearest_other_copy_Å": "3.08 to 3.31", "mean_bader_charge_e": 0.01, "work_function_eV": 2.24, "largest_move_of_a_slab_atom_Å": 0.12, "the_last_copy's_wavenumbers_cm-1": "134 176 285 293 526 605 964 1526 1544 3140 3315 3388", "structure_Å": "N 8.29 0.76 1.72; N 3.79 4.63 1.61; N 4.89 1.66 2.25; N 0.58 5.14 2.23; N 6.53 7.84 2.15; N 1.62 0.26 1.34; N 1.98 8.48 1.34; N 7.94 3.80 1.38"}}, {"copies": 9, "per_nm²": 8.4, "each_further_copy_eV": {"rev-vdW-DF2": -0.05, "r²SCAN+rVV10": -0.14, "optB88-vdW": -0.08, "RPBE": 0.54, "range": "0.68 eV, 336% of their mean size (0.09 eV without RPBE)", "signs": "differ, but only by RPBE's"}, "mean_of_all_copies_eV": {"rev-vdW-DF2": -0.63, "r²SCAN+rVV10": -0.74, "optB88-vdW": -0.64, "RPBE": -0.05}, "in_rev-vdW-DF2": {"copies_by_their_bonds": {"N to 1 Rh": 9}, "bonds_to_the_slab_Å": {"N–Rh": "2.17 to 2.27"}, "to_the_nearest_other_copy_Å": "3.01 to 3.34", "mean_bader_charge_e": -0.01, "work_function_eV": 2.3, "largest_move_of_a_slab_atom_Å": 0.12, "the_last_copy's_wavenumbers_cm-1": "147 163 212 232 436 487 1028 1518 1568 3180 3299 3324", "structure_Å": "N 1.84 8.61 1.31; N 7.27 0.31 2.24; N 0.69 4.87 2.23; N -1.16 7.51 2.16; N 3.79 4.70 1.60; N 7.89 3.65 1.33; N 0.04 1.54 1.34; N 4.45 1.66 2.24; N 6.27 7.72 2.09"}}, {"copies": 10, "per_nm²": 9.4, "each_further_copy_eV": {"rev-vdW-DF2": 0.29, "r²SCAN+rVV10": 0.1, "optB88-vdW": 0.28, "RPBE": 1.17, "range": "1.07 eV, 233% of their mean size (0.19 eV without RPBE)", "signs": "agree"}, "mean_of_all_copies_eV": {"rev-vdW-DF2": -0.54, "r²SCAN+rVV10": -0.65, "optB88-vdW": -0.54, "RPBE": 0.07}, "in_rev-vdW-DF2": {"copies_by_their_bonds": {"N to 1 Rh": 10}, "bonds_to_the_slab_Å": {"N–Rh": "2.20 to 2.28"}, "to_the_nearest_other_copy_Å": "2.90 to 3.37", "mean_bader_charge_e": -0.02, "work_function_eV": 2.37, "largest_move_of_a_slab_atom_Å": 0.13, "the_last_copy's_wavenumbers_cm-1": "146 161 268 269 436 464 1031 1576 1581 3249 3367 3411", "structure_Å": "N -1.13 7.41 2.20; N 7.79 3.75 1.33; N 4.49 1.12 2.16; N 6.47 8.08 2.17; N 1.59 8.58 1.26; N 3.94 6.70 1.26; N 3.37 3.79 2.19; N 0.02 1.54 1.33; N 7.37 0.55 2.26; N 0.47 4.78 2.21"}}], "denser_layers": "With 11 copies PET-MAD's relaxations left no such layer: a copy rose out of contact with the slab (32 starts). DFT didn't try that count. So the last row is where the search ended, and a real layer may saturate before or after it.", "lower_structures": ["In rev-vdW-DF2, with 9 in the cell, a start in which a copy rose out of contact with the slab ended 0.30 eV a cell lower, so that layer is at best metastable.", "In rev-vdW-DF2, with 10 in the cell, a start in which a copy rose out of contact with the slab ended 1.37 eV a cell lower, so that layer is at best metastable."], "whether_the_methods_agree_on_further_copies": {"margin_eV": 0.05, "on_each_member's_sign": {"agree": 3, "disagree": 2, "too_close_to_tell": 1}, "on_each_pair's_order": {"agree": 15, "disagree": 0}}, "at_equilibrium": {"about": "Which of these counts, or none, has the lowest free energy under 10 Pa of NH3 as an ideal gas. Every copy is given the last one's harmonic vibrations, or the nearest row's where that copy isn't bound as most are, with modes under 50 cm⁻¹ raised to that. The entropy of their arrangement is left out, so it's rough, and it says nothing of how fast the layer forms, or of whether it reacts instead.", "°C": [200, 300, 400], "copies": {"rev-vdW-DF2": [1, 0, 0], "r²SCAN+rVV10": [1, 1, 0], "optB88-vdW": [1, 0, 0], "RPBE": [0, 0, 0]}, "the_next_lowest_in_rev-vdW-DF2": ["0, at +0.12 eV a cell", "1, at +0.08 eV a cell", "1, at +0.29 eV a cell"]}, "run_times": ["a search for a fragment's layers with the learned potential PET-MAD (120 atoms): 2,766 s on 16 vCPUs (AMD EPYC).", "anneals by molecular dynamics, and relaxations with a learned potential, and not DFT, 6 runs (76 to 112 atoms): 34 to 164 s each on one shared H100.", "relaxations with a learned potential, and not DFT, 6 runs (76 to 112 atoms): 1 to 3 s each on one shared H100.", "rev-vdW-DF2 relaxation of a slab in our DFT code, 26 runs (72 to 112 atoms): 34 to 534 s each on 16 vCPUs (AMD EPYC).", "rev-vdW-DF2 single point on a slab in our DFT code, with a search for lower electronic states, 8 runs (72 to 112 atoms): 25 to 587 s each on 16 vCPUs (AMD EPYC).", "r²SCAN+rVV10 single point on a slab in our DFT code, with a search for lower electronic states, 7 runs (72 to 112 atoms): 122 to 277 s each on 16 vCPUs (AMD EPYC).", "optB88-vdW single point on a slab in our DFT code, with a search for lower electronic states, 7 runs (72 to 112 atoms): 38 to 109 s each on 16 vCPUs (AMD EPYC, Intel Xeon).", "RPBE single point on a slab in our DFT code, with a search for lower electronic states, 7 runs (72 to 112 atoms): 29 to 74 s each on 16 vCPUs (AMD EPYC).", "rev-vdW-DF2 force constants of an adsorbate by finite differences in our DFT code, 6 runs (76 to 112 atoms): 469 to 676 s each on 16 vCPUs (AMD EPYC)."]}